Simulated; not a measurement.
{"formula": "Mg5Au2Sn2", "space_group": "Cmce", "property": "relaxed structure and formation energy", "method": {"name": "r²SCAN", "program": "dft", "known_error": "On alloys and other crystals with few anions or none in our tests, it missed measured formation enthalpies by 0.05 eV per atom and volumes by 1.5% on average. Its competing phases and elements may have used any of our builds. Put on one zero, their energies agreed within 0.13 meV per atom in nine of ten, but about one magnetic run in fifty ended in another state."}, "notes": ["A learned potential took the relaxation's first steps, and DFT finished it. No distortion of lower symmetry was looked for, except any that an order of spins or orbitals brings, so the crystal may be unstable against one.", "The values with spin–orbit coupling rest on a further run, with no atom moved. All the others leave it out.", "The hull is built from a list of measured and predicted phases of these elements, in the same method. Most of those were relaxed by a learned potential and then loosely by DFT, which in a few left the potential's cell as it was.", "In our tests the cohesive energies of 22 transition metals missed by 0.4 eV per atom on average, and a compound carries its elements' errors in proportion.", "The states at the Fermi level are averaged over about 0.1 eV.", "A label such as Mg1 counts that element's sites, in the structure's order.", "The formation energy is relative to hcp Mg, fcc Au and grey Sn.", "Our list of phases has no other structure of this formula, so none was compared.", "r²SCAN puts grey tin, the reference for Sn, about 0.1 eV per atom too far below white tin, the metal (against the real difference in Mehl et al., arXiv:2010.07168). So a metal's formation energy can be about 0.1 eV too high for each Sn atom, as our fit to measured intermetallics also finds, with a wide scatter. That changes its energy above the hull only where elemental Sn is a competing phase."], "structure": {"cell": {"a": 14.549, "b": 7.335, "c": 7.395}, "sites": [["Mg", "4a", 0, 0, 0], ["Mg", "16g", 0.1204, 0.1603, 0.3374], ["Au", "8f", 0, 0.1382, 0.6384], ["Sn", "8d", 0.2117, 0, 0]], "relaxed_in": "r²SCAN", "before_relaxation": {"source": "a calculated one from the Alexandria database", "space_group": "Cmce", "cell": {"a": 15.081, "b": 7.26, "c": 7.368}, "sites": [["Mg", "4a", 0, 0, 0], ["Mg", "16g", 0.1206, 0.1611, 0.3366], ["Au", "8f", 0, 0.1396, 0.6396], ["Sn", "8d", 0.2159, 0, 0]]}}, "values": {"formation_energy_eV_per_atom": -0.318, "energy_above_hull_meV_per_atom": 98, "cohesive_energy_eV_per_atom": 2.75, "band_gap_eV": 0.0, "states_at_fermi_level_per_eV_per_atom": 0.31, "unenhanced_sommerfeld_coefficient_mJ_per_K2_per_mol_of_atoms": 0.74, "density_g_per_cm3": 6.34, "volume_Å3_per_atom": 21.92, "magnetic_order": "none", "formation_energy_with_spin_orbit_eV_per_atom": -0.324, "band_gap_with_spin_orbit_eV": 0.0, "states_at_fermi_level_with_spin_orbit_per_eV_per_atom": 0.3, "dimensions_of_bonding": 3, "is_polar": false, "nearest_neighbours_Å": {"Mg–Au": 2.72, "Mg–Sn": 2.97}, "neighbours": {"Mg1": "4 Au (2 at 2.84 and 2 at 2.86 Å), 2 Sn at 3.08 Å and 8 Mg at 3.27 Å", "Mg2": "3 Au (1 at 2.72, 1 at 2.81 and 1 at 2.84 Å), 3 Sn (1 at 2.97, 1 at 3.06 and 1 at 3.07 Å) and 3 Mg (2 at 3.27 and 1 at 3.36 Å)", "Au": "8 Mg at 2.72 to 2.86 Å and 1 Au at 2.88 Å", "Sn": "7 Mg at 2.97 to 3.08 Å"}, "shortest_distances_of_other_pairs_Å": {"Sn–Sn": 3.83}, "lowest_mixture_of_other_formulas": [{"formula": "Mg2Sn", "space_group": "Fm-3m", "share_of_atoms": 0.375, "formation_energy_eV_per_atom": -0.26, "structure_is_from": "the Materials Project"}, {"formula": "Mg5Au3", "space_group": "I4/mcm", "share_of_atoms": 0.333, "formation_energy_eV_per_atom": -0.542, "structure_is_from": "Alexandria"}, {"formula": "MgAuSn", "space_group": "F-43m", "share_of_atoms": 0.292, "formation_energy_eV_per_atom": -0.473, "structure_is_from": "the Materials Project"}], "energy_above_that_mixture_meV_per_atom": 98}, "notes_on_the_results": {"notes": ["No lower state came from starting with parallel or opposed spins."]}, "run_times": {"relaxation_and_ground_state": ["The learned potential PET-MAD, first guess at the structure, which DFT may not use (18 atoms): 15 s on 4 vCPUs (Intel Xeon).", "r²SCAN single point, 3 runs (18 atoms): from 23 s (90 k-points, light settings) to 38 s (36 k-points, spin-polarised) on 4 vCPUs (Intel Xeon), summing to 91 s.", "r²SCAN single point, 8 runs: from 19 s (18 atoms, 90 k-points, spin-polarised, light settings) to 49 s (36 atoms, 48 k-points, spin-polarised, light settings) on 16 vCPUs (Intel Xeon), summing to 3.7 min.", "r²SCAN relaxation, 2 runs (18 atoms): 21 s (90 k-points, 5 steps) and 33 s (300 k-points, 4 steps) on 16 vCPUs (Intel Xeon).", "r²SCAN single point with band energies (18 atoms, 144 k-points, bands at 127 k-points): 29 s on 16 vCPUs (Intel Xeon).", "r²SCAN single point with density of states (18 atoms, 48 k-points, 384-point k-mesh for the density of states): 19 s on 16 vCPUs (Intel Xeon).", "r²SCAN+SOC single point with density of states (18 atoms, 48 k-points, 384-point k-mesh for the density of states): 99 s on 16 vCPUs (Intel Xeon).", "Together these used 2.0 vCPU-hours."]}}